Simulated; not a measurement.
{"series": "Selective deposition: Co(iPr-amd)₂ [bis(N,N'-diisopropylacetamidinato)cobalt] on a layer of aniline on each surface", "what_changes": "the surface", "about": "These values are gathered from the members' own records, and the series may have further members that aren't given here. A pair of members is compared in the methods that have both. The methods disagree on it if two put it in opposite orders, each by more than any stated margin, and it's otherwise too close to tell if one is within that margin. Signs are counted likewise. A percentage is null where the mean size is within the margin. Agreement between methods doesn't show that they're right.", "quantities": [{"quantity": "the whole precursor's adsorption energy on the full layer, in eV", "methods_and_checks": ["Plane-wave PAW DFT on slabs in the DFT code. Learned potentials proposed the structures, r²SCAN+rVV10 converged them, and any other method is a single point on those. Energies have no zero-point terms. Each member has the fastest of its searched reactions, by transition-state theory at 250 °C and 10 Pa, so the sort can change along the series. A product can fall back until its by-product leaves, or until a further step uses it up, which is assumed to take a second. An H atom that splits off an arriving molecule on a metal is assumed not to return. The layer is one packing in a small periodic cell, on an ideal slab, and a missing molecule repeats in every cell. A real layer has a range of gaps, and boundaries and dirt, and can spread aside to make room. A co-reactant can also change it, as by hydrolysing a silane's remaining ligands. So these numbers don't say whether a real film grows. No barrier in a layer has been checked against a measurement. Forty cases on layers were searched again, from another seed and with twice the effort. In r²SCAN+rVV10, 76 bound states moved by 0.06 eV on average (5% of the binding), and three were lower by 0.2 to 0.9 eV. 126 reactions' tops moved by 0.15 eV (13% of their mean distance from the gas's level): 12 were lower by 0.2 to 1.3 eV, and 14 higher by 0.2 to 1.0. So the fastest rate at 250 °C moved over a hundredfold on 17 of 75 faces. Both searches share their potentials and their rules for sites, and can miss the same path. These are calculated steps on ideal slabs, and no forecast of whether or where a film grows, even where the methods agree. A rule that we built on such steps called 22 of 50 published cases of selective deposition rightly (44%), where always saying “no selectivity” gets 25."], "members": [{"member": "bare Ru(0001)", "r²SCAN+rVV10": -1.09, "rev-vdW-DF2": -0.83, "optB88-vdW": -1.27}, {"member": "bare TiN(100)", "r²SCAN+rVV10": -0.75, "rev-vdW-DF2": -0.68, "optB88-vdW": -1.03}]}, {"quantity": "the energy of the fastest reaction's top on the full layer, from the reactants, in eV"}, {"quantity": "the whole precursor's adsorption energy on the layer with one molecule missing, in eV", "methods_and_checks": ["Plane-wave PAW DFT on slabs in the DFT code. Learned potentials proposed the structures, r²SCAN+rVV10 converged them, and any other method is a single point on those. Energies have no zero-point terms. Each member has the fastest of its searched reactions, by transition-state theory at 250 °C and 10 Pa, so the sort can change along the series. A product can fall back until its by-product leaves, or until a further step uses it up, which is assumed to take a second. An H atom that splits off an arriving molecule on a metal is assumed not to return. The layer is one packing in a small periodic cell, on an ideal slab, and a missing molecule repeats in every cell. A real layer has a range of gaps, and boundaries and dirt, and can spread aside to make room. A co-reactant can also change it, as by hydrolysing a silane's remaining ligands. So these numbers don't say whether a real film grows. No barrier in a layer has been checked against a measurement. Forty cases on layers were searched again, from another seed and with twice the effort. In r²SCAN+rVV10, 76 bound states moved by 0.06 eV on average (5% of the binding), and three were lower by 0.2 to 0.9 eV. 126 reactions' tops moved by 0.15 eV (13% of their mean distance from the gas's level): 12 were lower by 0.2 to 1.3 eV, and 14 higher by 0.2 to 1.0. So the fastest rate at 250 °C moved over a hundredfold on 17 of 75 faces. Both searches share their potentials and their rules for sites, and can miss the same path. These are calculated steps on ideal slabs, and no forecast of whether or where a film grows, even where the methods agree. A rule that we built on such steps called 22 of 50 published cases of selective deposition rightly (44%), where always saying “no selectivity” gets 25."], "members": [{"member": "bare Ru(0001)", "r²SCAN+rVV10": -2.66, "rev-vdW-DF2": -2.38, "optB88-vdW": -2.64}, {"member": "bare TiN(100)", "r²SCAN+rVV10": -0.84, "rev-vdW-DF2": -0.68, "optB88-vdW": -1.07}]}, {"quantity": "the energy of the fastest reaction's top on the layer with one molecule missing, from the reactants, in eV"}]}